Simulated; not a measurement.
{"formula": "Si3N4", "space_group": "P6_3/m", "property": "a dopant's or impurity's charge states, levels and formation energy", "of": {"defect": "interstitial K"}, "series": ["Guests between the atoms in Si3N4 (P6_3/m)", "K between the atoms in different crystals"], "results": {"r²SCAN": {"method": {"name": "r²SCAN supercell at one k-point, searched from several starting structures in PBEsol, corrected for its size, and set against HSE06's band edges, with the energies of the states that are stable or nearly so from a larger supercell of 168 atoms", "program": "VASP 6.6.1 for the supercells and the alignment of the band edges, and our DFT code for the host's permittivities, gap in HSE06 and competing phases, with our own scripts for the search, the relaxations and the size correction", "known_error": "As it's run here, against 10 measured levels of interstitials (all in Si or Ge), this method was 0.08 eV off on average, or 7% of the gap (18% at worst), where guessing mid-gap is 27% off. Any that it didn't find in the gap (2) count as at its edge. That passed our mark. The tests of the method as it's run here weren't blind: the calculation, and our rules for which values count, were refined after results on those cases had been seen, though nothing was fitted to them. Formation energies were checked only for 8 interstitial 3d metals in Si, and were 0.43 eV (16%) from measured ones on average, and mostly too low.", "formation_energies": "They are VASP's, all raised by 0.01 eV, which is our DFT code's difference from it on single points at a charge of +1, each with its own elements. That is because VASP's PAW files here are lighter."}, "values": {"host_band_gap_in_HSE06_eV": 5.77, "stable_charges": [1], "further_charges_may_be_stable": true, "transition_levels": [], "formation_energy_with_fermi_level_at_valence_band_top_eV": {"+1": -1.33}, "formation_energy_with_fermi_level_in_mid_gap_eV": 1.56, "growth_for_these_energies": {"favours_the_defect": "most", "chemical_potentials_from_elements_at_0_K_eV": {"K": -0.12}, "in_equilibrium_with": ["solid KSi from the Materials Project", "solid KSi₂N₃ (structure by analogy)"]}}, "bader_charges": {"method": "Bader's partition of r²SCAN's density in our DFT code, on VASP's structures and spins, in units of e. They are usually much smaller than formal charges.", "by_the_cell's_charge": {"+1": {"guest": 0.74, "nearest_neighbours": [{"element": "Si", "count": 3, "mean_charge": 3.2, "in_the_perfect_crystal": 3.22}, {"element": "N", "count": 9, "mean_charge": -2.4, "in_the_perfect_crystal": -2.41}]}, "−1": {"guest": 0.73, "nearest_neighbours": [{"element": "Si", "count": 3, "mean_charge": 3.2, "in_the_perfect_crystal": 3.22}, {"element": "N", "count": 9, "mean_charge": -2.4, "in_the_perfect_crystal": -2.41}]}}}, "second_code": {"method": "Our DFT code repeated the stable states in r²SCAN as single points on VASP's structures and spins, with its own PAW files and its own energies of the elements. It then searched each for a lower electronic state, with the spin free and the atoms held. The structures, the band edges, any change in a larger supercell and any hydrogen-like estimate are taken from the first calculation, so those aren't checked.", "formation_energy_from_the_elements_in_mid_gap": {"VASP_eV": 1.43, "dft_eV": 1.44, "difference_as_percent": 0.4}, "search_by_charge": {"+1": "It found no state more than 0.05 eV lower.", "−1": "It found no state more than 0.05 eV lower."}}}, "HSE06": {"method": {"name": "HSE06 supercell at one k-point, with the atoms relaxed from where r²SCAN left them after a search in PBEsol, and corrected for its size, with r²SCAN's changes of energy in a larger supercell of 168 atoms", "program": "Our DFT code, after the semilocal runs in VASP 6.6.1, with our own scripts for the search, the relaxations and the size correction", "known_error": "As it's run here, against 9 measured levels of interstitials (all in Si or Ge), this method was 0.13 eV off on average, or 12% of the gap (28% at worst), where guessing mid-gap is 26% off. Any that it didn't find in the gap (2) count as at its edge. That missed our pass mark, since it lacked over a fifth of the levels. It gave no value for 1 more. The tests of the method as it's run here weren't blind: the calculation, and our rules for which values count, were refined after results on those cases had been seen, though nothing was fitted to them."}, "values": {"host_band_gap_eV": 5.77, "stable_charges": [1], "further_charges_may_be_stable": true, "transition_levels": []}}, "DD-RSH-CAM": {"method": {"name": "DD-RSH-CAM supercell at one k-point, with the atoms relaxed from where r²SCAN left them after a search in PBEsol, and corrected for its size, with r²SCAN's changes of energy in a larger supercell of 168 atoms", "program": "Our DFT code, after the semilocal runs in VASP 6.6.1, with our own scripts for the search, the relaxations and the size correction", "known_error": "As it's run here, against 9 measured levels of interstitials (all in Si or Ge), this method was 0.23 eV off on average, or 20% of the gap (54% at worst), and mostly too high, where guessing mid-gap is 26% off. Any that it didn't find in the gap (2) count as at its edge. That missed our pass mark, since it lacked over a fifth of the levels. It gave no value for 1 more. The tests of the method as it's run here weren't blind: the calculation, and our rules for which values count, were refined after results on those cases had been seen, though nothing was fitted to them."}, "values": {"host_band_gap_eV": 6.87, "stable_charges": [1], "further_charges_may_be_stable": true, "transition_levels": []}}}, "agreement": "The functionals r²SCAN, HSE06 and DD-RSH-CAM agree that this defect can turn positive (a donor level), and that it is stable at a charge of +1. A level counts here however deep it is, and needn't dope the crystal. Further charges may be stable in each. These results aren't independent: the hybrids start from r²SCAN's structures and spins, or from each other's, and try no other charge, and r²SCAN takes HSE06's band edges.", "formation_energy_from_the_elements_in_mid_gap": {"about": "The guest comes from its element at 0 K, and any atom that it replaces returns to its own, so no compound limits their chemical potentials. The Fermi level is in the middle of HSE06's gap, and each method has its own lowest charge there. The elements have r²SCAN's structures and magnetic orders in each method, but for weak moments and moves worth under 0.05 eV, and any change that r²SCAN found in a larger supercell is added in each. Unless it's noted otherwise, the r²SCAN and rev-vdW-DF2 values are VASP's, shifted by our DFT code's difference from it on single points in r²SCAN. The HSE06 value comes from the same code and supercells as its levels, with no dispersion forces. The rev-vdW-DF2 value comes from single points in VASP on r²SCAN's structures and spins, at each charge within 0.5 eV of the lowest in r²SCAN. HSE06's and rev-vdW-DF2's formation energies haven't been checked against measurements.", "r²SCAN": {"program": "VASP, shifted towards our DFT code", "charge": 1, "energy_eV": 1.44}, "HSE06": {"program": "our DFT code", "charge": 1, "energy_eV": 1.75, "by_charge_with_fermi_level_at_valence_band_top_eV": {"+1": -1.14}}, "rev-vdW-DF2": {"program": "VASP, shifted towards our DFT code", "charge": 1, "energy_eV": 1.32}, "agreement": {"on_the_sign": "they agree", "spread_eV": 0.43, "spread_as_percent_of_the_mean_size": 29}}, "explaining_quantities": {"about": "These are for the first supercell, and the charges that came out stable, except those whose energy is only an estimate. Each functional relaxes from the last one's structure, and stops once it's predicted to gain under 8 meV more (16 in r²SCAN, after its first step), so distances may be a few hundredths of an Å off its own minimum, or still the last one's. One k-point can split bonds that should be equal, by as much as 6% for a soft centre in a narrow gap, and so a splitting of that size doesn't show a real distortion. A guest's move off its site may be false too. Orbitals are Kohn–Sham ones at the supercell's one k-point, which misses the band edges, and count from that functional's own valence-band top with no correction for the cell's charge, so they aren't transition levels. The nearest atoms needn't all be bonded.", "host_band_edges_on_r²SCAN's_structure_with_the_mean_potentials_aligned": {"r²SCAN": {"valence_band_top_eV": 0.0, "conduction_band_bottom_eV": 4.98}, "HSE06": {"valence_band_top_eV": -0.69, "conduction_band_bottom_eV": 5.08}}, "host_static_permittivity_in_r²SCAN_principal_values": [7.8, 7.8, 7.8], "r²SCAN": {"moments_and_shares": "within VASP's atomic spheres", "by_charge": {"+1": {"no_atom_moved_in_this_functional": true, "nearest_atoms_Å": {"N": [2.49, 2.5, 2.5, 2.77, 2.78, 2.78, 2.78, 2.78, 2.78], "Si": [2.78, 2.78, 2.78]}, "largest_move_of_a_host_atom_Å": 0.1, "the_cell's_moment_μB": 0, "highest_filled_orbital": {"eV": -0.34, "percent_on_the_guest": 0}, "lowest_empty_orbital": {"eV": 5.11, "percent_on_the_guest": 8}}, "-1": {"is_settled": false, "nearest_atoms_Å": {"N": [2.5, 2.51, 2.52, 2.6, 2.77, 2.77, 2.79, 2.8, 2.84], "Si": [2.77, 2.77, 2.79]}, "largest_move_of_a_host_atom_Å": 0.36, "the_cell's_moment_μB": 0, "highest_filled_orbital": {"eV": 2.56, "percent_on_the_guest": 1}, "lowest_empty_orbital": {"eV": 5.07, "percent_on_the_guest": 7}}}}, "HSE06": {"moments_and_shares": "Hirshfeld's and Voronoi's, in our DFT code", "by_charge": {"+1": {"no_atom_moved_in_this_functional": true, "nearest_atoms_Å": {"N": [2.49, 2.5, 2.5, 2.77, 2.78, 2.78, 2.78, 2.78, 2.78], "Si": [2.78, 2.78, 2.78]}, "largest_move_of_a_host_atom_Å": 0.1, "the_cell's_moment_μB": 0, "highest_filled_orbital": {"eV": -0.36, "percent_on_the_guest": 0}, "lowest_empty_orbital": {"eV": 5.93, "percent_on_the_guest": 3}}, "-1": {"is_settled": false, "nearest_atoms_Å": {"N": [2.49, 2.5, 2.53, 2.6, 2.77, 2.77, 2.79, 2.81, 2.82], "Si": [2.75, 2.77, 2.8]}, "largest_move_of_a_host_atom_Å": 0.36, "the_cell's_moment_μB": 0, "highest_filled_orbital": {"eV": 2.7, "percent_on_the_guest": 0}, "lowest_empty_orbital": {"eV": 5.89, "percent_on_the_guest": 2}}}}, "DD-RSH-CAM": {"moments_and_shares": "Hirshfeld's and Voronoi's, in our DFT code", "by_charge": {"+1": {"nearest_atoms_Å": {"N": [2.49, 2.49, 2.49, 2.78, 2.78, 2.78, 2.78, 2.78, 2.78], "Si": [2.77, 2.77, 2.77]}, "largest_move_of_a_host_atom_Å": 0.1, "the_cell's_moment_μB": 0, "highest_filled_orbital": {"eV": -0.38, "percent_on_the_guest": 0}, "lowest_empty_orbital": {"eV": 7.04, "percent_on_the_guest": 3}}, "-1": {"is_settled": false, "nearest_atoms_Å": {"N": [2.48, 2.49, 2.52, 2.61, 2.77, 2.77, 2.79, 2.81, 2.82], "Si": [2.75, 2.77, 2.8]}, "largest_move_of_a_host_atom_Å": 0.36, "the_cell's_moment_μB": 0, "highest_filled_orbital": {"eV": 3.03, "percent_on_the_guest": 0}, "lowest_empty_orbital": {"eV": 7.0, "percent_on_the_guest": 3}}}}}, "structure": {"host": {"relaxed_in": "r²SCAN", "relaxed_by": "our DFT code", "cell": {"a": 7.606, "c": 2.906}, "sites": [["Si", "6h", 0.1754, 0.406, 0.25], ["N", "2c", "1/3", "2/3", 0.25], ["N", "6h", 0.3303, 0.2991, 0.25]], "starting_structure": "a measured one from the Crystallography Open Database"}, "defect_in_r²SCAN": {"supercell_vectors_Å": [[3.803, -6.587, 5.812], [-7.606, 0.0, 5.812], [-3.803, -6.587, -5.812]], "the_16_nearest_atoms_from_the_guest_by_charge_Å": {"+1": [["N", 1.09, -2.24, 0.0], ["N", -2.49, 0.18, 0.0], ["N", 1.4, 2.07, 0.0], ["N", -1.35, -1.95, 1.43], ["Si", 2.51, -1.19, 0.0], ["N", -1.02, 2.15, -1.43], ["N", 2.37, -0.19, 1.43], ["Si", -2.29, -1.57, 0.0], ["N", -1.36, -1.96, -1.43], ["N", -1.02, 2.15, 1.43], ["N", 2.37, -0.19, -1.43], ["Si", -0.22, 2.77, 0.0], ["Si", 0.23, -2.72, -1.45], ["Si", 0.23, -2.72, 1.45], ["Si", -2.47, 1.16, -1.45], ["Si", 2.24, 1.56, -1.45]], "-1, not settled": [["N", 1.41, 2.07, -0.01], ["N", 1.08, -2.26, -0.06], ["N", -2.51, 0.25, 0.04], ["N", -1.4, -1.82, -1.24], ["Si", 2.48, -1.23, -0.03], ["Si", -2.32, -1.5, 0.1], ["N", -1.33, -1.93, 1.48], ["N", 2.38, -0.21, 1.4], ["N", -1.01, 2.16, -1.44], ["Si", -0.2, 2.78, -0.02], ["N", -1.01, 2.2, 1.42], ["N", 2.45, -0.16, -1.43], ["Si", 0.25, -2.72, 1.39], ["Si", -2.45, 1.13, -1.48], ["Si", 2.26, 1.54, 1.44], ["Si", -2.46, 1.22, 1.47]]}}}, "notes": {"on all the methods": ["Charges from +1 to −1 were calculated, in a supercell of 84 atoms whose images lie 9.6 Å apart. There, at one mean-value k-point, away from Γ, VASP relaxed 48 defect structures with PBEsol, and then, with r²SCAN, the best at each charge that the defect held. A relaxation stops, often at its first step in the second functional, once it is predicted to gain under 4 meV more in the first or 8 meV in the second (16 after its first step), and that gain is counted. One that runs out of steps may have up to 50 meV left. The size correction (after Kumagai and Oba) uses a static permittivity of 7.7 to 7.8 by axis. Of the structures in PBEsol, 36 began from random places, at charges of +1, 0 and −1, and one of these came to no usable end. Where PBEsol left other forms near the best there, the lowest few were relaxed in r²SCAN too. That stage, with its finds carried to nearby charges, lowered the first supercell's own state by 0.53 eV at 0 and 1.66 eV at −1.", "At a charge of −1 the defect has more electrons than its kind usually holds. The extra electrons may be trapped on the host's atoms beside it, and no run shows whether they would be lower if trapped far away.", "Only its likeliest places and some random ones were calculated, so a lower one may have been missed.", "A guest that takes a host atom's site, and leaves that atom between the others, can count as this defect too, but the search often misses such forms. The values aren't compared with those of the two as separate defects, which may cost less.", "Only the nearest neighbours are listed, so longer bonds may be left out.", "Every value leaves out spin–orbit coupling, which in r²SCAN hardly changes the host's gap.", "The host was relaxed with its symmetry kept. On a coarser k-mesh that both codes took, VASP's gap with the supercell's PAW files differs from our DFT code's in HSE06 by −0.003 eV (−0.1%), and in DD-RSH-CAM by +0.005 eV (+0.1%).", "DD-RSH-CAM's share of exact exchange comes from the electronic permittivity in r²SCAN, and wasn't made self-consistent. Fitted to the screening in the random-phase approximation on r²SCAN's bands, its inverse range is 1.46 Å⁻¹.", "The search can still miss a lower structure. In 91 settled defects of a random sample, twelve further random starting structures at each charge that they held lowered the least energy at some Fermi level by over 0.1 eV in 11, in r²SCAN's first supercell. The median of those falls was 0.4 eV (17% of the gap), and the largest 1.9 eV. Counting unstable charges too, 27 of 424 states fell by over 0.1 eV. This record's values include no such further random structures.", "To scale any error here, 0.1 eV is 1.7% of this crystal's gap in HSE06. The tests and other runs of ours that the methods' notes cite mostly used earlier builds of the programs."], "on r²SCAN": ["Aligned by the mean electrostatic potential, HSE06's valence-band top lies 0.69 eV below r²SCAN's, and its conduction-band bottom 0.10 eV above r²SCAN's, whose gap is 4.98 eV with the supercell's settings. Unless it is said below, a deep level stays put while those edges move, so its depth changes by that edge's shift.", "With r²SCAN, VASP also relaxed the states that are stable or nearly so in a larger supercell, of 168 atoms whose images lie 13.2 Å apart, and corrected them likewise. That changed their energies by 0.00 eV at +1 and +0.14 eV at −1. The results include those changes, while the structures are the first cell's. Any other charge takes the change of the nearest one that was repeated. Counting from the valence-band top, the first cell alone gave (+1/−1) unsettled at 5.10 eV.", "At a charge of +1, it has 9 N at 2.49 to 2.78 Å and 3 Si at 2.78 Å. At a charge of −1, it has 9 N at 2.50 to 2.84 Å and 3 Si at 2.77 Å.", "From its element at 0 K, whatever else that would form, it costs 0.12 eV less.", "These further numbers aren't settled. A state at a charge of 0 isn't counted, since a carrier might trap itself more deeply. If it is counted, then by r²SCAN's own states, at +1, 0 and −1, the metastable (+1/0) lies 0.44 eV below the conduction-band bottom. At a charge of 0 the search for a trapped electron found one that is bound by 0.94 eV, but only 17% of it lies on its leading atom. The distortion that traps the electron costs 2.11 eV, so that its light would peak at 2.73 eV.", "A charge more negative than 0 would be unusual for this defect, and isn't counted. Whether a charge more negative than +1 is stable isn't known, since that turns on an energy that this method can't give.", "These numbers aren't settled, and are only for information. With the Fermi level at the valence-band top, the formation energy came out at 9.01 eV at a charge of −1. Counted from the valence-band top, the runs put the level (+1/−1) at 5.17 eV.", "N₂ is taken as no richer than at 1000 K and 1 bar, and all else is at 0 K. With the Fermi level less than 1.33 eV above the valence-band top its energy is below zero, so it would form until it had pushed the Fermi level back.", "HSE06 often makes so wide a gap too narrow, by a few tenths of an eV or, in the widest, by over 2 eV, so levels may lie further from one edge or both than is given, and one just inside the true gap may be missed. The edges' error also passes into the formation energies of charged states, and of those with a shallow or localised carrier.", "The chemical potentials rest on energies at 0 K in r²SCAN, by our DFT code, of the elements, the host and any competing phases, each relaxed within its symmetry and searched for lower magnetic states in small cells. Those phases were picked from lists of known and predicted crystals by earlier calculations and learned potentials' estimates, so one may have been missed. Unmeasured cells that seem to be only the host with a little of the guest weren't counted.", "The potentials depend on a compound of which our lists have no measured structure. If it isn't really so stable, the defect would usually cost less."], "on HSE06": ["Our DFT code then relaxed the perfect cell and three of the defect's structures in HSE06, on the same lattice. The perfect cell's atoms hardly moved. The valence-band top and the gap of 5.77 eV are HSE06's by our DFT code for the crystal's own cell, whose atoms were relaxed likewise, but on a k-mesh and with its symmetry kept. That hardly changed the gap.", "The study in r²SCAN has these doubts. A charge more negative than 0 would be unusual for this defect, and isn't counted. Whether a charge more negative than +1 is stable isn't known, since that turns on an energy that this method can't give. The hybrid started only from its structures, so a level beside a charge of −1 isn't settled here either.", "At each structure's end our DFT code searched for a lower electronic state, with the net spin free. The atoms were held in that search, so it can miss a state that is lower only once they have moved. For the states that count it found none more than 0.03 eV lower.", "With r²SCAN, VASP also relaxed the states that are stable or nearly so in a larger supercell, of 168 atoms whose images lie 13.2 Å apart, and corrected them likewise. That changed their energies by 0.00 eV at +1 and +0.14 eV at −1. HSE06 wasn't run in that cell, and its energies at those charges are given the same changes. Any other charge takes the change of the nearest one that was repeated.", "As the Fermi level rises through the gap, the defect's charge seems to go from +1 to −1. (+1/−1) isn't settled: at a charge of 0, the search for a trapped electron found, as its lowest, one that has at most a quarter of its orbital on any one atom, and whose depth this method can't give. Such a carrier can still be a small polaron that one atom shares with its neighbours. By r²SCAN or r²SCAN+rVV10, with the self-interaction taken out, most that we examined had over two thirds of their orbital on seven atoms. Whatever that state's energy, the charges +1 and −1 cross 5.10 eV above the valence-band top and 0.67 eV below the conduction-band bottom, so the donor level is at least that deep. The charge of −1 may not be stable at all, since the state at a charge of 0 may lie lower.", "Counting from the valence-band top, the study from r²SCAN's energies, in the same gap, has (+1/−1) unsettled at 5.17 eV. Not all of that study's levels are settled.", "At a charge of +1, it has 9 N at 2.49 to 2.78 Å and 3 Si at 2.78 Å. At a charge of −1, it has 9 N at 2.49 to 2.82 Å and 3 Si at 2.75 to 2.80 Å.", "The defect's own relaxation in HSE06 gained 0.00 eV at +1 and 0.01 eV at −1.", "These further numbers aren't settled. A state at a charge of 0 isn't counted, since a carrier is held only weakly or loosely, and a distortion that wasn't calculated might trap it. If it is counted, then by HSE06's own states, at +1, 0 and −1, the metastable (+1/0) lies 0.43 eV below the conduction-band bottom, and the uncounted state at a charge of 0 misses being stable by 0.24 eV.", "HSE06 often makes so wide a gap too narrow, by a few tenths of an eV or, in the widest, by over 2 eV, so levels may lie further from one edge or both than is given, and one just inside the true gap may be missed."], "on DD-RSH-CAM": ["Our DFT code then relaxed the perfect cell and three of the defect's structures in DD-RSH-CAM, on the same lattice. The perfect cell's atoms moved by up to 0.01 Å, which gained 0.00 eV, and the defect's structures were given the same moves beforehand. The valence-band top and the gap of 6.87 eV are DD-RSH-CAM's by our DFT code for the crystal's own cell, whose atoms were relaxed likewise, but on a k-mesh and with its symmetry kept. That hardly changed the gap. DD-RSH-CAM's share of exact exchange falls from 100% at short range to 25% at long range, which is the inverse of the crystal's electronic permittivity, and is half way between at 0.3 Å.", "The study in r²SCAN has these doubts. A charge more negative than 0 would be unusual for this defect, and isn't counted. Whether a charge more negative than +1 is stable isn't known, since that turns on an energy that this method can't give. The hybrid started only from its structures, so a level beside a charge of −1 isn't settled here either.", "At each structure's end our DFT code searched for a lower electronic state, with the net spin free. The atoms were held in that search, so it can miss a state that is lower only once they have moved. For the states that count it found none more than 0.03 eV lower.", "With r²SCAN, VASP also relaxed the states that are stable or nearly so in a larger supercell, of 168 atoms whose images lie 13.2 Å apart, and corrected them likewise. That changed their energies by 0.00 eV at +1 and +0.14 eV at −1. DD-RSH-CAM wasn't run in that cell, and its energies at those charges are given the same changes. Any other charge takes the change of the nearest one that was repeated.", "As the Fermi level rises through the gap, the defect's charge seems to go from +1 to −1. (+1/−1) isn't settled: at a charge of 0, the search for a trapped electron found, as its lowest, one that has at most a quarter of its orbital on any one atom, and whose depth this method can't give. Such a carrier can still be a small polaron that one atom shares with its neighbours. By r²SCAN or r²SCAN+rVV10, with the self-interaction taken out, most that we examined had over two thirds of their orbital on seven atoms. Whatever that state's energy, the charges +1 and −1 cross 5.82 eV above the valence-band top and 1.05 eV below the conduction-band bottom, so the donor level is at least that deep. The charge of −1 may not be stable at all, since the state at a charge of 0 may lie lower.", "Counting from the valence-band top, the study from r²SCAN's energies, in HSE06's gap of 5.8 eV, has (+1/−1) unsettled at 5.17 eV. Not all of that study's levels are settled.", "At a charge of +1, it has 9 N at 2.49 to 2.78 Å and 3 Si at 2.77 Å. At a charge of −1, it has 9 N at 2.48 to 2.82 Å and 3 Si at 2.75 to 2.80 Å.", "The defect's own relaxation in DD-RSH-CAM gained 0.00 eV at +1 and 0.01 eV at −1.", "These further numbers aren't settled. A state at a charge of 0 isn't counted, since a carrier is held only weakly or loosely, and a distortion that wasn't calculated might trap it. If it is counted, then by DD-RSH-CAM's own states, at +1, 0 and −1, the metastable (+1/0) lies 0.82 eV below the conduction-band bottom, and the uncounted state at a charge of 0 misses being stable by 0.22 eV."]}, "run_times": ["HSE06 single point, with a search for lower states, in our DFT code (84 atoms): 217 s on 8 vCPUs (AMD EPYC).", "HSE06 relaxation, with a search for lower states, in our DFT code, 4 runs (84 to 85 atoms): 79 to 455 s each on 8 vCPUs (AMD EPYC).", "HSE06 band edges of the host in our DFT code (14 atoms): 9 s on 16 vCPUs (AMD EPYC).", "HSE06 relaxation of the host's own cell in our DFT code (14 atoms): 15 s on 8 vCPUs (AMD EPYC).", "HSE06 band edges of the host in our DFT code (14 atoms): 36 s on 8 vCPUs (Intel Xeon).", "DD-RSH-CAM single point, with a search for lower states, in our DFT code (84 atoms): 264 s on 8 vCPUs (AMD EPYC).", "DD-RSH-CAM relaxation, with a search for lower states, in our DFT code, 4 runs (84 to 85 atoms): 142 to 1,161 s each on 8 vCPUs (AMD EPYC).", "DD-RSH-CAM band edges of the host in our DFT code (14 atoms): 12 s on 16 vCPUs (AMD EPYC).", "DD-RSH-CAM relaxation of the host's own cell in our DFT code (14 atoms): 55 s on 8 vCPUs (Intel Xeon).", "DD-RSH-CAM band edges of the host in our DFT code (14 atoms): 49 s on 8 vCPUs (Intel Xeon).", "HSE06 single point of a reference in our DFT code (1 atoms): 30 s on 8 vCPUs (AMD EPYC).", "r²SCAN single point, with a search for lower states, in our DFT code, 3 runs (84 to 85 atoms): 31 to 48 s each on 8 vCPUs (AMD EPYC, Intel Xeon).", "r²SCAN single point of a reference in our DFT code (1 atoms): 5 s on 8 vCPUs (AMD EPYC)."]}